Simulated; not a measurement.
{"formula": "SrAuO2", "space_group": "Pmma", "property": "optical response and colour of a metal", "method": {"name": "r²SCAN", "program": "dft", "known_error": "In our tests on 21 metals, its reflectance near 633 nm missed the measured one by 4 percentage points in the median, but by 19 to 28 in copper, TiN and AuAl₂, and in an earlier test by 38 in VN."}, "notes": ["The spectrum is that of independent particles, without local fields or spin–orbit coupling. The free electrons' damping isn't calculated, but taken as 0.1 eV. The transitions between bands are smeared by 0.1 eV, and their lifetimes, which would smooth peaks and dips, are left out.", "The lowest plasmon is taken as the first energy at which ε₁ rises through zero with an ε₂ under 2, or under 5 if that zero is sharp. The strongest peak of energy loss can lie far higher."], "caution": "Some of these results are doubtful; see the notes after them.", "values": {"unscreened_plasma_energy_of_free_electrons_eV": 4.27, "least_unscreened_plasma_energy_over_polarisations_eV": 0.4, "polarisation_of_plasmon_and_onset": "along b", "lowest_plasmon_eV": 4.23, "interband_onset_eV": 1.88, "width_of_clear_window_above_plasmon_eV": 0.0, "reflectance_percent": {"450 nm": 35, "550 nm": 39, "633 nm": 42, "650 nm": 42}, "permittivity_at_633_nm": {"ε1": 2.2, "ε2": 0.89}, "interband_ε2": {"0.5 eV": 0.5, "0.75 eV": 0.05, "1 eV": 0.0, "1.25 eV": 0.0, "1.5 eV": 0.08, "2 eV": 0.77, "3 eV": 4.0, "5 eV": 3.0}, "colour_CIELAB": {"L*": 69, "a*": 1, "b*": 6, "C*": 6}, "sunlight_absorbed_by_an_opaque_piece_percent": 60, "daylight_through_a_10_nm_film_percent": 66, "width_of_hyperbolic_range_eV": 2.5, "absorption_of_a_small_sphere_in_water_um2_per_um3": {"400 to 700 nm": 26, "700 to 1350 nm": 0.42}, "mean_interband_ε2_from_800_to_2500_nm": 0.08}, "structure": {"cell": {"a": 7.323, "b": 4.629, "c": 3.66}, "sites": [["Sr", "2e", 0.25, 0, 0.492], ["Au", "2b", 0, 0.5, 0], ["O", "2a", 0, 0, 0], ["O", "2f", 0.25, 0.5, 0.7503]], "relaxed_in": "r²SCAN", "starting_structure": "a calculated one from the Alexandria database"}, "ground_state": {"method": "r²SCAN", "program": "dft", "energy_above_hull_meV_per_atom": 130, "magnetic_order": "none"}, "notes_on_the_results": {"notes": ["A reflectance is a flat surface's at normal incidence, and the colour is that of its mirror reflection in daylight. They and ε are means over polarisations. The film is free-standing, and the sunlight is AM1.5G. The sphere is far smaller than the wavelength, and a value for a range is a mean over photon energy.", "The crystal is so anisotropic that the film is calculated from the whole tensor of ε, and not from its mean. The film's value is the daylight that passes through flat grains which are much wider than the wavelength, averaged over all their orientations, for unpolarised light that falls face on. A single crystal 10 nm thick would pass 42 to 80%, depending on its orientation. A film whose grains are far smaller than its thickness would pass 62%, by Bruggeman's effective medium. We haven't tested either model of the grains against a measured film, and grains of a size between them can give a value outside both.", "The free electrons' plasma energy is 4.27 eV (0.9 along a, 7.3 along b and 0.4 along c). The plasmon is given for light polarised along b, where the crystal conducts best. With the transitions between bands, the lowest plasmon lies at 4.23 eV, where that polarisation's ε₁ rises through zero and ε₂, with the free electrons' part, is 1.9. By axis, the lowest plasmons are: none under 8 eV (a zero at 0.32 eV is too damped) along a, 4.23 eV along b and none under 8 eV (a zero at 0.15 eV is too damped) along c.", "Up to 8 eV, the mean ε₂ of the transitions between bands has local peaks of 4.5 at 3.1 eV and 3.8 at 6.1 eV. For light polarised along b, the ε₂ of the transitions between bands first reaches 1 at 1.88 eV. It is over 1 at the plasmon, so no clear window, in which it would stay under 1, opens there.", "At 633 nm, by axis, ε is 9.3 + 0.38i along a, −7.8 + 2.2i along b and 5.3 + 0.08i along c. Depending on the polarisation, it reflects 26% along a, 84% along b and 16% along c, a contrast of 69 points by the unrounded values.", "Between 0.5 and 5 eV, a small sphere of it in water absorbs with its most prominent peak at 3.36 eV, where its cross-section for each volume is 42 μm² per μm³ and ε is −1.4 + 2.7i for the polarisation that absorbs most. The sphere's plasmon needs ε₁ near −3.5 and a small ε₂.", "From 0.3 eV, the lowest energy that is looked at, to 2.80 eV the crystal is hyperbolic: ε₁ is negative for one polarisation and positive for another, and in both larger in size than ε₂. The loss matters least at 1.47 eV, where ε is 7.4 + 0.18i along a, −20 + 1.7i along b and 5.0 + 0.02i along c. Its upper end is set by the negative ε₁, and just beyond it ε is −2.5 + 2.5i along b.", "r²SCAN puts the filled d bands of Au too high, so any transitions from them begin too low, in a true metal by some tenths of an eV. Its free electrons move almost only along one direction. Such a metal often opens a gap by a Peierls distortion, which needs a larger cell or less symmetry than the relaxation allows.", "The remaining notes are on the crystal's structure and ground state.", "Another structure of this formula, one from the Materials Project in space group C2/m, lies 81 meV per atom below the crystal."]}, "run_times": {"this_property": ["r²SCAN single point with independent-particle optics (8 atoms, 480 k-points, 240-point k-mesh for the optics, 90 bands, k·p interpolation between the k-points): 75 s on 4 vCPUs (Intel Xeon)."]}}